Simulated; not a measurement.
{"title": "Selective deposition: the packing of a layer of BuCN [pentanenitrile] on amorphous HfO₂ with 6.7 OH per nm²", "series": [{"series": "Selective deposition: a layer of BuCN [pentanenitrile] on each surface", "what_changes": "the surface"}, {"series": "Selective deposition: a layer of each inhibitor on amorphous HfO₂ with 6.7 OH per nm²", "what_changes": "the inhibitor"}], "layer": "a layer of C₅H₁₀N from BuCN, held by C–O and N–Hf bonds, in place of some of the face's H", "equation": "BuCN + H* → C₅H₁₀N*", "notation": "A star marks what is bound to the surface.", "method": {"slab": "The slab was cut from a glass that the learned potential PET-MAD-S 1.6 quenched from the melt, and that r²SCAN+rVV10 relaxed to zero stress. Its lower part is held, and carries three split water molecules. That potential placed the water, and annealed the slab, and r²SCAN+rVV10 then chose among several forms. For this record DFT relaxed all but the 49 held atoms of the slab's 105 (Hf₂₈H₁₄O₆₃), in a periodic cell of 11.05 by 10.82 Å at 92° (1.19 nm²) that is 32.5 Å high.", "dft": "Plane-wave PAW DFT, with a cutoff of 540 eV (around which the plane waves fade out), the Γ point alone, Gaussian smearing of 0.01 eV and a dipole correction. Each gas is one molecule in a box, at the same cutoff. Structures were converged on r²SCAN+rVV10's own forces, nearly always to 0.04 eV/Å, and to 0.1 unless a doubt says otherwise, by our optimiser, in which a learned potential only chooses the next point. Each energy is then a single point with a search for lower electronic states, magnetic ones included. The values in HSE06-D3(BJ), optB88-vdW, rev-vdW-DF2 and ωB97M-V are such single points on r²SCAN+rVV10's structures, and not those methods' own minima or saddles.", "form": "Its form is the product of a first reaction on the clean face: addition of the face's O–H across its C≡N bond.", "search": "Molecules were added one at a time, from 393 starts in all, which the potential PET-MAD (PET-MAD-S 1.6, learned from r²SCAN without spin), with D3(BJ) added, relaxed and ranked. In that search each took the lowest site that was left, and the earlier ones kept theirs, though DFT may have preferred other sites at each coverage. The best were also annealed from 450 K with a second learned potential. At each listed coverage DFT took a few steps from the best few of each search, and relaxed the lowest. A lower packing may exist."}, "known_errors": ["This method's transition states missed our check against measurements: r²SCAN+rVV10 put 18 of 19, mostly of small molecules on silicon and metals, lower against the gas than experiments do, and was off by 0.38 eV on average (76% of their mean size, or 3.7 decades in a rate at 250 °C), and rev-vdW-DF2 by 0.30 eV (59%). A second check judged r²SCAN+rVV10's mean errors by pass marks that we fixed beforehand. Its measurements are mostly of small molecules, and its desorptions mostly of weakly bound ones, near 200 K. The 55 free-energy barriers to desorption from metals were 22% off, mostly too high, which passes, but is no better than guessing one value for all (rev-vdW-DF2 was 30% off, mostly too low, and misses). Without Au and Ag r²SCAN+rVV10's error is 32%, which would miss. The 31 on bare oxides and graphite were 18% off, which passes (rev-vdW-DF2 was 29% off, and misses). The 20 prefactors of desorption were 1.5 decades off, mostly too high, which only just passes, but is no better than guessing one value for all. The 16 free-energy barriers to a first reaction on metals were 26% off, mostly too low, which misses (rev-vdW-DF2 was 26% off, mostly too low, and misses). The 14 free-energy barriers to a layer's decomposition on metals were 51% off, mostly too high, which misses, and is no better than guessing one value for all (rev-vdW-DF2 was 50% off, and misses). The worst was four times too high, in a perfect layer that left its fragments no free site, and 3 more layers gave no value. The 10 chances that a precursor reacts at a collision were 4.2 decades off, too high in 8, which misses, and is no better than guessing one value for all (rev-vdW-DF2 was 4.0 decades off, too high in 8, and misses). About half of those references are our estimates from the dose that saturates a face, whereas the calculation is for its best site. The 12 chances that H₂ or CH₄ reacts at a collision with a metal were 1.6 decades off, too high in 12, which passes (rev-vdW-DF2 was 1.0 decades off, too high in 10, and passes). The 43 full layers' densities were 27% off, which misses. On metals the outcome was right for 42 of 43 molecules that react on heating, and 18 of 27 that leave whole, which misses. Another 5 of its slowest cases hadn't ended. No rate was checked for a precursor of Mo, Ru or Hf, on a native oxide, or for any precursor on a layer.", "Of 30 random early layers that were searched again, twice as hard and from another seed, 28 (nine on conductors) were compared in r²SCAN+rVV10, as the other two had since been given another form. The full layer's count changed in 10 (36%), by one molecule in seven and by two in three, so its density is rough. At the same coverage the mean energy of adding moved by 0.05 eV on average (4% of its mean size), either way. The first molecule's moved by over 0.1 eV in five, and by 0.69 eV (32%) at most.", "This is one patch of 1.2 nm² of one glass, whose sites differ from each other and from other patches'.", "Every molecule takes one form, that of the first on the clean face, and counts only if it lies about as close to the face as that. Later reactions, such as further bonds to the face or cross-links, are left out, as are the barriers to adding each molecule. The cell holds a whole number of molecules, so the density comes in steps of 0.84 per nm². A real layer has disorder and gaps that so small a cell can't show.", "Energies are electronic ones, extrapolated to no smearing, with no zero-point, thermal or entropy terms and no spin–orbit coupling. They hold for this slab and coverage, and the slab's size wasn't varied for this case.", "These are calculated steps on ideal slabs, and no forecast of whether or where a film grows, even where the methods agree. A rule that we built on such steps called 22 of 50 published cases of selective deposition rightly (44%), where always saying “no selectivity” gets 25."], "coverages": {"about": "An energy of adding is the equation's, for each molecule that was added since the row before, and is negative where that is favourable. Heights are those of each molecule's top atom above the clean face's four highest heavy atoms. The hidden share and the widest opening (a circle's diameter) are of the molecules' van der Waals spheres, seen from straight above. The spacing is the mean distance to the nearest molecule's foot. Charges are Bader's, for each molecule's largest fragment. All but the energies are r²SCAN+rVV10's.", "in_order": [{"molecules": 0, "per_nm2": 0.0, "protons_on_the_face": {"O–H": 8}, "dipole_e_Å": 0.45, "levels_from_the_vacuum_eV": {"highest_filled": -5.68, "lowest_empty": -1.4}}, {"molecules": 1, "per_nm2": 0.8, "energy_of_adding_eV": {"r²SCAN+rVV10": -1.43, "rev-vdW-DF2": -1.19, "optB88-vdW": -1.28, "HSE06-D3(BJ)": -1.46, "ωB97M-V": -1.27}, "bonds_to_the_face": {"C–Hf": {"for_each_molecule": 1.0, "mean_Å": 2.7}, "C–O": {"for_each_molecule": 1.0, "mean_Å": 1.29}, "N–Hf": {"for_each_molecule": 1.0, "mean_Å": 2.28}}, "heights_Å": [3.4], "spacing_Å": 10.8, "hidden_share": 0.29, "widest_opening_Å": 6.9, "charge_e": 0.55, "protons_on_the_face": {"O–H": 7}, "dipole_e_Å": 0.68, "levels_from_the_vacuum_eV": {"highest_filled": -5.36, "lowest_empty": -1.07}}, {"molecules": 2, "per_nm2": 1.7, "bonds_to_the_face": {"C–Hf": {"for_each_molecule": 0.5, "mean_Å": 2.68}, "C–O": {"for_each_molecule": 1.0, "mean_Å": 1.3}, "N–Hf": {"for_each_molecule": 1.0, "mean_Å": 2.3}}, "hydrogen_bonds": {"its N–H to the face's O": {"for_each_molecule": 0.5, "mean_Å": 2.23}}, "heights_Å": [5.0, 6.3], "spacing_Å": 5.5, "hidden_share": 0.39, "widest_opening_Å": 6.1, "charge_e": 0.58, "protons_on_the_face": {"O–H": 6}, "dipole_e_Å": 0.84, "levels_from_the_vacuum_eV": {"highest_filled": -5.19, "lowest_empty": -0.9}}, {"molecules": 3, "per_nm2": 2.5, "bonds_to_the_face": {"C–Hf": {"for_each_molecule": 0.7, "mean_Å": 2.66}, "C–O": {"for_each_molecule": 1.0, "mean_Å": 1.28}, "N–Hf": {"for_each_molecule": 1.0, "mean_Å": 2.27}}, "hydrogen_bonds": {"the face's O–H to its N": {"for_each_molecule": 0.3, "mean_Å": 2.26}}, "heights_Å": [3.4, 4.9, 6.6], "spacing_Å": 4.2, "hidden_share": 0.71, "widest_opening_Å": 3.9, "charge_e": 0.57, "protons_on_the_face": {"O–H": 5}, "dipole_e_Å": 1.23, "levels_from_the_vacuum_eV": {"highest_filled": -4.67, "lowest_empty": -0.45}}, {"molecules": 4, "per_nm2": 3.3, "is": "the full layer", "bonds_to_the_face": {"C–Hf": {"for_each_molecule": 0.5, "mean_Å": 2.64}, "C–O": {"for_each_molecule": 1.0, "mean_Å": 1.29}, "N–Hf": {"for_each_molecule": 0.8, "mean_Å": 2.26}}, "hydrogen_bonds": {"the face's O–H to its N": {"for_each_molecule": 0.2, "mean_Å": 2.17}}, "heights_Å": [2.9, 3.6, 4.9, 6.6], "spacing_Å": 3.8, "hidden_share": 0.91, "widest_opening_Å": 2.2, "charge_e": 0.56, "protons_on_the_face": {"O–H": 4}, "dipole_e_Å": 0.86, "levels_from_the_vacuum_eV": {"highest_filled": -5.24, "lowest_empty": -0.93}}, {"molecules": 5, "per_nm2": 4.2, "is": "one more than the full layer", "bonds_to_the_face": {"C–Hf": {"for_each_molecule": 0.4, "mean_Å": 2.64}, "C–O": {"for_each_molecule": 1.0, "mean_Å": 1.29}, "N–Hf": {"for_each_molecule": 1.0, "mean_Å": 2.31}}, "hydrogen_bonds": {"the face's O–H to its N": {"for_each_molecule": 0.2, "mean_Å": 2.28}}, "heights_Å": [3.8, 5.7, 5.8, 6.0, 7.4], "spacing_Å": 3.8, "hidden_share": 0.92, "widest_opening_Å": 1.9, "charge_e": 0.57, "protons_on_the_face": {"O–H": 3}, "dipole_e_Å": 0.94, "levels_from_the_vacuum_eV": {"highest_filled": -5.33, "lowest_empty": -1.25}}]}, "full_layer": {"criterion": "By our own criterion the layer is full once further molecules would each gain over 0.5 eV less than the first, on average. That is the least limit that we use.", "molecules": 4, "per_nm2": 3.3, "count_by_each_method_among_the_listed_coverages": {"r²SCAN+rVV10": 4, "rev-vdW-DF2": 5, "optB88-vdW": 5, "HSE06-D3(BJ)": 4, "ωB97M-V": 4}}, "values": [{"quantity": "the energy of adding the first molecule", "eV": {"r²SCAN+rVV10": -1.43, "rev-vdW-DF2": -1.19, "optB88-vdW": -1.28, "HSE06-D3(BJ)": -1.46, "ωB97M-V": -1.27}, "agreement": "The slab's 5 methods with dispersion agree on the sign, and span 0.27 eV, or 19% of r²SCAN+rVV10's value."}, {"quantity": "the mean energy of adding a molecule, up to the full layer", "eV": {"r²SCAN+rVV10": -1.41, "rev-vdW-DF2": -1.23, "optB88-vdW": -1.37, "HSE06-D3(BJ)": -1.48, "ωB97M-V": -1.28}, "agreement": "The slab's 5 methods with dispersion agree on the sign, and span 0.25 eV, or 18% of r²SCAN+rVV10's value."}], "structure": {"about": "The full layer as r²SCAN+rVV10 relaxed it, in Å, without the hydrogens on carbon. The vacuum lies along +z.", "cell_in_the_plane": [[11.05, 0.0], [-0.3, 10.82]], "molecules": ["H 8.16 4.86 18.02; C 9.35 9.07 21.55; C 10.14 8.03 20.76; C 9.56 7.73 19.38; C 8.18 7.06 19.44; C 7.70 6.77 18.06; N 7.71 5.59 17.48", "H 4.79 11.77 18.48; C 1.00 11.25 19.37; C 1.90 10.47 20.32; C 2.54 9.22 19.70; C 3.86 9.50 18.97; C 3.66 10.36 17.76; N 4.19 11.56 17.68", "H 3.17 4.12 19.98; C 1.56 5.57 23.20; C 2.55 6.14 22.20; C 3.86 5.35 22.17; C 4.85 5.85 21.12; C 4.46 5.60 19.69; N 3.62 4.69 19.27", "H 6.67 10.45 19.36; C 10.84 15.18 19.83; C 10.24 14.40 18.67; C 9.09 13.48 19.08; C 8.58 12.67 17.90; C 7.59 11.57 18.20; N 7.27 11.27 19.40"], "atoms_of_the_face_that_they_are_bonded_to": "Hf 4.08 5.16 17.10; Hf 7.49 6.66 15.43; Hf 4.79 1.91 15.86; O 7.14 10.95 17.11; O 2.91 9.89 16.84; O 7.33 7.75 17.32; O 5.02 6.30 18.76"}, "notes_on_the_results": {"doubts": ["By r²SCAN+rVV10 this form wouldn't be taken up in 100 s at 100 Pa and then stay for a second, between 100 and 300 °C, so the layer may not form."]}, "run_times": ["search for a layer's packing with the learned potential PET-MAD and D3(BJ), 8 runs (121 to 233 atoms): 4 to 1,018 s each on 32 vCPUs (AMD EPYC).", "r²SCAN+rVV10 relaxation, with the learned potential PET-MAD choosing the steps, 3 runs (105 to 150 atoms): 23 to 288 s each on 16 vCPUs (AMD EPYC, Intel Xeon).", "r²SCAN+rVV10 single point, with a search for lower electronic states, 9 runs (105 to 195 atoms): 104 to 819 s each on 16 vCPUs (AMD EPYC, Intel Xeon).", "anneals by molecular dynamics, and relaxations with a learned potential, and not DFT, 6 runs (120 to 195 atoms): 100 to 140 s each on one shared H100.", "r²SCAN+rVV10 start of a relaxation, with the learned potential PET-MAD choosing the steps, 30 runs (120 to 195 atoms): 53 to 379 s each on 16 vCPUs (AMD EPYC, Intel Xeon).", "r²SCAN+rVV10 relaxation of a molecule in the DFT code, with the learned potential PET-MAD choosing the steps (15 atoms): 35 s on 8 vCPUs (AMD EPYC).", "r²SCAN+rVV10 single point of a molecule in the DFT code, with a search for lower electronic states (15 atoms): 38 s on 8 vCPUs (AMD EPYC).", "search for a layer's weakest molecule with the learned potential PET-MAD and D3(BJ) (169 atoms): 126 s on 16 vCPUs (AMD EPYC).", "rev-vdW-DF2 single point, with a search for lower electronic states, 6 runs (105 to 180 atoms): 49 to 257 s each on 16 vCPUs (AMD EPYC, Intel Xeon).", "optB88-vdW single point, with a search for lower electronic states, 6 runs (105 to 180 atoms): 52 to 142 s each on 16 vCPUs (AMD EPYC, Intel Xeon).", "HSE06-D3(BJ) single point, with a search for lower electronic states (105 atoms): 21 s on one H200.", "ωB97M-V single point, with a search for lower electronic states (105 atoms): 47 s on one H200.", "HSE06-D3(BJ) single point, with a search for lower electronic states, 5 runs (120 to 180 atoms): 506 to 1,014 s each on 16 vCPUs (AMD EPYC, Intel Xeon).", "ωB97M-V single point, with a search for lower electronic states, 5 runs (120 to 180 atoms): 2,619 to 8,210 s each on 16 vCPUs (Intel Xeon).", "rev-vdW-DF2 single point of a molecule in the DFT code, with a search for lower electronic states (15 atoms): 35 s on 8 vCPUs (AMD EPYC).", "optB88-vdW single point of a molecule in the DFT code, with a search for lower electronic states (15 atoms): 34 s on 8 vCPUs (AMD EPYC).", "HSE06-D3(BJ) single point of a molecule in the DFT code, with a search for lower electronic states (15 atoms): 44 s on 8 vCPUs (AMD EPYC).", "ωB97M-V single point of a molecule in the DFT code, with a search for lower electronic states (15 atoms): 153 s on 8 vCPUs (AMD EPYC)."]}